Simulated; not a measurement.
{"formula": "Ba(VO)2(PO4)2", "space_group": "P2_1/c", "property": "a calculation that gave no result", "of": {"calculation": "magnetocrystalline anisotropy", "settings": {"functional": "r2SCAN", "self-consistent": false}}, "method": {"name": "magnetocrystalline anisotropy, for the crystal as relaxed in r²SCAN+U (U = 1 eV on V)", "program": "dft"}, "notes": ["The remaining notes are on the crystal's structure and ground state.", "r²SCAN+U can choose the wrong magnetic order, or give one to a crystal that really has none.", "A U can give moments to a compound with one d electron that really has none, as it does the metal SrVO₃, and VO₂, whose ions really pair."], "structure": {"cell": {"a": 5.238, "b": 9.218, "c": 16.266, "beta": 92.77}, "sites": [["Ba", "4e", -0.0026, 0.2037, 0.1825], ["V", "4e", 0.1224, 0.684, 0.5639], ["V", "4e", 0.4567, 0.048, 0.3419], ["P", "4e", 0.3805, 0.094, 0.8299], ["P", "4e", 0.3885, 0.2031, 0.5255], ["O", "4e", 0.1368, 0.0713, 0.8779], ["O", "4e", 0.1511, 0.1958, 0.0248], ["O", "4e", 0.1698, 0.6708, 0.117], ["O", "4e", 0.1952, 0.5223, 0.8027], ["O", "4e", 0.347, 0.5152, 0.2585], ["O", "4e", 0.3553, 0.7141, 0.4728], ["O", "4e", 0.3614, 0.1042, 0.4512], ["O", "4e", 0.3739, 0.5569, 0.6195], ["O", "4e", 0.3746, 0.1239, 0.6091], ["O", "4e", 0.3907, 0.2506, 0.2958]], "relaxed_in": "r²SCAN+U (U = 1 eV on V)", "starting_structure": "a measured one from the Crystallography Open Database"}, "ground_state": {"method": "r²SCAN+U", "program": "dft", "energy_above_hull_meV_per_atom": 6, "magnetic_order": "antiferromagnetic"}, "notes_on_the_results": {"notes": ["The anisotropy is not settled, since second variation couldn't be solved, and self-consistent runs alone aren't made for an order of so low a symmetry. The finest k-mesh has 8 points, with a smearing of 0.05 eV."]}, "run_times": {"this_calculation": ["r²SCAN single point with force-theorem magnetic anisotropy, stopped by an error (120 atoms, 8 k-points, spin-polarised): 24 min on 16 vCPUs (AMD EPYC).", "r²SCAN single point (120 atoms, 8 k-points, spin-polarised): 2.4 min on 16 vCPUs (AMD EPYC).", "pymatgen, Ewald sums of magnetic dipoles: 1 s on 4 vCPUs (Intel Xeon).", "Together these used 7.1 vCPU-hours."]}}